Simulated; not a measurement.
{"formula": "ScIr2B2", "space_group": "I4/mmm", "property": "orbital make-up of the electronic states", "method": {"name": "r²SCAN, with Löwdin's projections of the states", "program": "our DFT code", "known_error": "In our tests on 61 crystals, our DFT code and VASP agreed within 0.05 eV on a centre and 1 point on a share nine times in ten, but another choice of orbitals often changes a share by 10 to 60% of itself, and typically moves a centre by 0.1 eV, or by 0.3 for an early metal's d and 0.7 for a metal's p."}, "notes": ["Our DFT code projects the states on free atoms' orbitals, made orthogonal by Löwdin's method, and our own script averages over energy, so counts and shares are approximate.", "A shell's centre is the mean energy of the middle 80% of its filled states, over all its element's atoms, and its marks are the means around their 10% and 90% points. Its count includes its share of the bonds, so a formally empty shell has one too.", "Energies are from the Fermi level, and states are counted down to −12 eV, or −17 for Sc 3d and B 2p. A shell may have gaps between its marks, so its centre is a mean and needn't be a level. Weight in a distant band can pull a mark far out, and the centre too.", "Densities of states are of both spins, and are converged to about 5%, except beside narrow peaks and in dips. Those at the Fermi level are averaged over about 0.1 eV, so beside a steep edge they take in its tail.", "The rest of the states lies in shells that aren't named, such as most elements' outer s, or in no orbital, as between the atoms. Most metals' empty p shells aren't projected on, so their neighbours' counts and shares take in part of that weight.", "The d shell of Sc is wide enough to take in part of the neighbours' states, so its weight in the filled states and at the Fermi level can be too high.", "These states are calculated without spin–orbit coupling, which would split Ir 5d."], "caution": "The crystal's structure or ground state is in some doubt; see the notes after the results.", "structure": {"cell": {"a": 3.816, "c": 8.455}, "sites": [["Sc", "2a", 0, 0, 0], ["Ir", "4d", 0, 0.5, 0.25], ["B", "4e", 0, 0, 0.383]], "relaxed_in": "r²SCAN", "starting_structure": "a calculated one, made by putting other elements into a structure from the Materials Project or the Crystallography Open Database and relaxing it with the learned potential PET-OMat"}, "values": {"filled_shells": {"Sc 3d": {"electrons_per_atom": 1.7, "centre_eV": -2.98, "lower_mark_eV": -7.5, "upper_mark_eV": -0.3}, "Ir 5d": {"electrons_per_atom": 7.9, "centre_eV": -3.79, "lower_mark_eV": -7.0, "upper_mark_eV": -1.4}, "B 2p": {"electrons_per_atom": 2.6, "centre_eV": -4.47, "lower_mark_eV": -7.7, "upper_mark_eV": -1.3}}, "states_at_the_fermi_level_per_eV_per_atom": 0.34, "mean_states_per_eV_per_atom_in_ranges_from_the_fermi_level": {"−1.5 to 0 eV": 0.44, "−0.3 to 0 eV": 0.42, "0 to 0.3 eV": 0.31, "0 to 1.5 eV": 0.29}, "shares_at_the_fermi_level_percent": {"Sc 3d": 37, "Ir 5d": 32, "B 2p": 19, "the rest": 13}, "states_at_the_fermi_level_per_eV_per_atom_of_its_element": {"Sc 3d": 0.63, "Ir 5d": 0.27, "B 2p": 0.16}}, "ground_state": {"method": "r²SCAN", "program": "our DFT code", "energy_above_hull_meV_per_atom": 47, "magnetic_order": "none"}, "notes_on_the_results": {"notes": ["Within 1.5 eV of the Fermi level the density of states, per eV and atom and averaged over about 0.1 eV, is highest (0.86) at −1.35 eV. Within 1.5 eV of the Fermi level it is lowest (0.23) at +0.90 eV.", "The remaining notes are on the crystal's structure and ground state.", "Learned potentials relaxed some other structures of this formula and put them higher, and DFT didn't calculate them, so one may still be lower."]}, "run_times": {"this_property": ["Our DFT code, r²SCAN single point with density of states (5 atoms, 10×10×10 k-mesh, 19×19×19 k-mesh for the density of states): 24 s on 4 vCPUs (AMD EPYC)."]}}